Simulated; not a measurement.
{"material": "amorphous La₀.₆Ga₀.₄O₁.₅ on Si", "family": "amorphous insulators on silicon, germanium and other cubic channels", "design": {"channel": "Si", "host": "La", "guest": "Ga", "share": 0.4, "nitrogen": 0}, "what": "one periodic stack of amorphous La₀.₆Ga₀.₄O₁.₅ and Si(001), with two interfaces", "formula": "Ga18La26O82Si88", "method": "A stack is periodic, with two abrupt interfaces on Si(001), and has no native oxide, interlayer, hydrogen or fixed charge. The insulator has just enough extra anions to take the electrons of the faces' cut bonds. The insulator was melted and quenched between the faces by the learned potential PET-MAD, with every mass set to 25 u, under restraints that keep the channel whole, its back bonds free of anions, the anions apart and the film unpolarised. Then r²SCAN relaxed it for up to about eight steps at one k-point, with the channel's inner planes held, and lined up the two sides by the potentials at their atoms. The insulator's edges are medians over 6 cells of the glass alone, which PET-MAD quenched and r²SCAN relaxed. They are from PBE0 with 1/ε∞ of exact exchange, in one snapshot of PET-MAD's zero-point and 300 K vibrations. The channel's edges are HSE06's at r²SCAN's lattice, with the valence edge raised as spin–orbit coupling raises r²SCAN's. The code is our DFT code, but for the channel's lattice and spin–orbit shift and the glass's ε∞, which are VASP's.", "check_against_measurements": {"summary": "This method failed its check, against internal photoemission from one group on 12 channels and photoemission from seven groups on silicon. Between channels, a change in the insulator's conduction edge over the channel's valence edge was 0.68 eV off (root mean square), where 0.5 was allowed and predicting no change gives 0.70. A change of insulator was 0.69 eV off for electrons, against 0.64, and 0.87 for holes, against 0.92. Without silica, both were about twice as far off as predicting no change. Against internal photoemission, the conduction edges of insulators other than silica lay 0.5 eV too low on silicon, on average, and 0.5 eV too high on germanium. Barriers for holes were 0.7 eV too high on average, and Al₂O₃'s and HfO₂'s on silicon 0.9 to 2.3 eV too high. Nine of the alloy channels weren't compared, SiGe among them. The channel's gap, which the barrier for electrons subtracts, is unchecked, as are the density, the permittivity and the bonds.", "properties": {}}, "caveats": ["The potential feels no long-range field, and it sets where the ions near the interface end up, and so the interface's dipole. Melting eight pairs again in r²SCAN moved their mean barriers by up to 0.7 eV, and the standard errors leave that out.", "A stack has a gap if r²SCAN gives it over 0.3 eV at its one k-point. The others are averaged in, and the mean is unsound if they are the majority.", "By our own rule, a cell is partly crystallised if its cations' strongest Bragg peak is over half a perfect crystal's. Glassy ones have 0.15 to 0.4 of it, and some lie between.", "The hybrid's gaps of these glasses can miss those of real films by about 2 eV either way. Silica's is 9.9 eV against a measured 8.9 (Afanas'ev and Stesmans, 2000)."], "against_photoemission": "This very pair wasn't compared. In the check's AlLaO₃ on Si, the insulator's conduction edge over the channel's valence edge is within 0.1 eV of one group's measured value, and the barrier for holes is 0.36 eV above what follows from that group's gap of the insulator. In the check's LaLuO₃ on Si, the insulator's conduction edge over the channel's valence edge is 0.12 eV below one group's measured value, and the barrier for holes is 0.21 eV above what follows from that group's gap of the insulator. In the check's LaScO₃ on Si, the insulator's conduction edge over the channel's valence edge is 0.18 eV below one group's measured value, and the barrier for holes is within 0.1 eV of what follows from that group's gap of the insulator. This design may miss by another amount.", "this_stack": {"electron_barrier_ev": 0.892, "hole_barrier_ev": 3.351, "r2scan_gap_at_one_k_point_ev": 1.115}, "mean_of_all_stacks": {"electron_barrier_ev": 1.257, "hole_barrier_ev": 2.986, "percent_with_a_gap": 100.0}, "partly_crystallised": false, "strongest_bragg_peak_of_the_cations": 0.184, "mean_atom_of_the_channel_faces": {"bonds_to_insulator_anions": 2.062, "bonds_to_insulator_cations": 0.0, "bonds_along_the_face": 0.0, "share_with_under_four_bonds": 0.0}, "largest_force_left_ev_angstrom": 0.844, "quench_ps": 13.8, "structure_from_learned_potential": {"lattice_angstrom": [[10.88, 0.0, 0.0], [0.0, 10.88, 0.0], [0.0, 0.0, 31.538]], "sites_fractional": [["Si", 0.9852, 0.9739, 0.4315], ["Si", 0.2627, 0.2534, 0.426], ["Si", 0.0176, 0.5197, 0.4408], ["Si", 0.2286, 0.7262, 0.4286], ["Si", 0.5227, 0.0354, 0.4391], ["Si", 0.7333, 0.2395, 0.4309], ["Si", 0.4625, 0.4749, 0.4311], ["Si", 0.7638, 0.7676, 0.4296], ["Si", 0.1141, 0.3736, 0.3914], ["Si", 0.3822, 0.1193, 0.3874], ["Si", 0.1235, 0.8706, 0.3867], ["Si", 0.37, 0.6207, 0.3866], ["Si", 0.6183, 0.3762, 0.389], ["Si", 0.8775, 0.1256, 0.3908], ["Si", 0.6153, 0.8797, 0.3926], ["Si", 0.8756, 0.6192, 0.3911], ["Si", 0.9976, 0.2491, 0.346], ["Si", 0.2507, 0.9976, 0.3453], ["Si", 0.9964, 0.745, 0.3449], ["Si", 0.2427, 0.4949, 0.3453], ["Si", 0.5007, 0.2495, 0.3442], ["Si", 0.7476, 0.9999, 0.3472], ["Si", 0.4985, 0.7509, 0.3467], ["Si", 0.7486, 0.4991, 0.3465], ["Si", 0.125, 0.125, 0.3018], ["Si", 0.375, 0.375, 0.3018], ["Si", 0.125, 0.625, 0.3018], ["Si", 0.375, 0.875, 0.3018], ["Si", 0.625, 0.125, 0.3018], ["Si", 0.875, 0.375, 0.3018], ["Si", 0.625, 0.625, 0.3018], ["Si", 0.875, 0.875, 0.3018], ["Si", 0.0, 0.0, 0.2587], ["Si", 0.25, 0.25, 0.2587], ["Si", 0.0, 0.5, 0.2587], ["Si", 0.25, 0.75, 0.2587], ["Si", 0.5, 0.0, 0.2587], ["Si", 0.75, 0.25, 0.2587], ["Si", 0.5, 0.5, 0.2587], ["Si", 0.75, 0.75, 0.2587], ["Si", 0.125, 0.375, 0.2156], ["Si", 0.375, 0.125, 0.2156], ["Si", 0.125, 0.875, 0.2156], ["Si", 0.375, 0.625, 0.2156], ["Si", 0.625, 0.375, 0.2156], ["Si", 0.875, 0.125, 0.2156], ["Si", 0.625, 0.875, 0.2156], ["Si", 0.875, 0.625, 0.2156], ["Si", 0.0, 0.25, 0.1725], ["Si", 0.25, 0.0, 0.1725], ["Si", 0.0, 0.75, 0.1725], ["Si", 0.25, 0.5, 0.1725], ["Si", 0.5, 0.25, 0.1725], ["Si", 0.75, 0.0, 0.1725], ["Si", 0.5, 0.75, 0.1725], ["Si", 0.75, 0.5, 0.1725], ["Si", 0.125, 0.125, 0.1294], ["Si", 0.375, 0.375, 0.1294], ["Si", 0.125, 0.625, 0.1294], ["Si", 0.375, 0.875, 0.1294], ["Si", 0.625, 0.125, 0.1294], ["Si", 0.875, 0.375, 0.1294], ["Si", 0.625, 0.625, 0.1294], ["Si", 0.875, 0.875, 0.1294], ["Si", 0.004, 0.997, 0.0859], ["Si", 0.2518, 0.2486, 0.0843], ["Si", 0.0038, 0.4959, 0.0849], ["Si", 0.2505, 0.7513, 0.0874], ["Si", 0.5001, 0.0, 0.0885], ["Si", 0.7489, 0.2509, 0.0864], ["Si", 0.4976, 0.503, 0.0841], ["Si", 0.7575, 0.7426, 0.0862], ["Si", 0.1299, 0.3752, 0.0386], ["Si", 0.3723, 0.1132, 0.0441], ["Si", 0.1351, 0.8759, 0.0426], ["Si", 0.3742, 0.6375, 0.0416], ["Si", 0.6227, 0.3737, 0.0419], ["Si", 0.8792, 0.1254, 0.0446], ["Si", 0.6311, 0.8749, 0.0488], ["Si", 0.8801, 0.6188, 0.0404], ["Si", 0.978, 0.2639, 0.9991], ["Si", 0.2718, 0.967, 0.99], ["Si", 0.0269, 0.7309, 0.0002], ["Si", 0.2387, 0.527, 0.9972], ["Si", 0.5157, 0.2209, 0.0024], ["Si", 0.7348, 0.0124, 0.0057], ["Si", 0.4971, 0.7816, 0.0019], ["Si", 0.7673, 0.4736, 0.9978], ["O", 0.1183, 0.7255, 0.6109], ["O", 0.5798, 0.838, 0.6158], ["O", 0.1591, 0.0203, 0.5772], ["O", 0.4694, 0.6213, 0.8765], ["O", 0.8438, 0.6534, 0.5581], ["La", 0.5843, 0.0517, 0.9171], ["La", 0.964, 0.8459, 0.7067], ["La", 0.8921, 0.8383, 0.5208], ["O", 0.2492, 0.5455, 0.5446], ["O", 0.7702, 0.2287, 0.642], ["O", 0.2394, 0.0996, 0.9696], ["O", 0.6622, 0.1094, 0.7194], ["Ga", 0.7715, 0.0437, 0.7558], ["La", 0.0332, 0.5145, 0.7152], ["O", 0.4195, 0.9941, 0.7311], ["O", 0.9141, 0.9195, 0.5855], ["O", 0.1197, 0.5603, 0.7891], ["Ga", 0.8065, 0.0317, 0.8567], ["O", 0.3873, 0.2413, 0.7001], ["O", 0.4355, 0.9073, 0.8822], ["O", 0.473, 0.2859, 0.5297], ["O", 0.367, 0.2719, 0.784], ["La", 0.3408, 0.7469, 0.914], ["O", 0.4132, 0.9003, 0.9832], ["O", 0.1247, 0.6236, 0.977], ["O", 0.916, 0.6601, 0.7509], ["O", 0.1754, 0.1067, 0.7409], ["O", 0.8145, 0.1262, 0.8059], ["O", 0.0098, 0.2021, 0.9533], ["O", 0.2974, 0.012, 0.8034], ["La", 0.3087, 0.5432, 0.8165], ["La", 0.987, 0.6927, 0.8172], ["Ga", 0.4455, 0.2851, 0.8345], ["O", 0.8383, 0.4148, 0.8285], ["Ga", 0.3446, 0.133, 0.7488], ["O", 0.9105, 0.6138, 0.8949], ["O", 0.581, 0.5767, 0.5727], ["Ga", 0.3404, 0.027, 0.8579], ["La", 0.5658, 0.8026, 0.817], ["O", 0.0632, 0.9634, 0.6559], ["La", 0.2809, 0.3419, 0.5213], ["O", 0.3351, 0.8814, 0.6454], ["Ga", 0.5266, 0.1289, 0.5365], ["O", 0.3179, 0.4858, 0.9562], ["La", 0.0195, 0.5529, 0.5639], ["O", 0.879, 0.5693, 0.6691], ["Ga", 0.4515, 0.6021, 0.7], ["O", 0.7779, 0.3089, 0.4739], ["O", 0.0765, 0.4201, 0.9191], ["La", 0.2303, 0.2714, 0.9226], ["Ga", 0.6787, 0.2768, 0.5963], ["O", 0.6967, 0.9034, 0.8727], ["La", 0.5767, 0.9245, 0.6878], ["O", 0.9725, 0.2285, 0.5492], ["La", 0.6191, 0.3031, 0.6952], ["La", 0.9407, 0.1298, 0.6138], ["O", 0.8703, 0.8748, 0.4399], ["La", 0.5155, 0.463, 0.9157], ["O", 0.4992, 0.5281, 0.4762], ["O", 0.2034, 0.8773, 0.9535], ["O", 0.9294, 0.0507, 0.7319], ["O", 0.7303, 0.7243, 0.4772], ["Ga", 0.0675, 0.5844, 0.9131], ["O", 0.1306, 0.6198, 0.443], ["O", 0.2258, 0.1868, 0.4705], ["O", 0.2789, 0.7833, 0.4731], ["La", 0.8848, 0.3423, 0.8984], ["Ga", 0.9073, 0.2828, 0.8014], ["O", 0.1724, 0.6618, 0.8778], ["Ga", 0.0392, 0.1772, 0.7156], ["O", 0.0381, 0.9864, 0.4791], ["O", 0.5815, 0.382, 0.845], ["O", 0.6937, 0.4208, 0.7517], ["O", 0.6817, 0.6301, 0.8089], ["O", 0.4075, 0.5019, 0.7442], ["Ga", 0.0757, 0.889, 0.6032], ["O", 0.6372, 0.1309, 0.4452], ["O", 0.7669, 0.3863, 0.5622], ["La", 0.6831, 0.5326, 0.513], ["O", 0.429, 0.0488, 0.5763], ["Ga", 0.6856, 0.4605, 0.8078], ["O", 0.7576, 0.8051, 0.6826], ["O", 0.3626, 0.7408, 0.8062], ["O", 0.8706, 0.3663, 0.9856], ["O", 0.5339, 0.3017, 0.623], ["O", 0.6944, 0.1521, 0.5516], ["La", 0.2801, 0.8414, 0.7509], ["Ga", 0.8264, 0.2593, 0.5267], ["La", 0.2744, 0.143, 0.6337], ["O", 0.5534, 0.7228, 0.9587], ["O", 0.7153, 0.8907, 0.7707], ["O", 0.193, 0.0751, 0.8818], ["O", 0.5851, 0.5377, 0.6702], ["Ga", 0.4314, 0.8818, 0.5949], ["O", 0.472, 0.0273, 0.488], ["Ga", 0.2449, 0.7028, 0.5259], ["O", 0.0765, 0.2272, 0.6623], ["La", 0.7222, 0.6714, 0.6216], ["O", 0.7177, 0.5164, 0.9514], ["O", 0.5045, 0.7453, 0.7249], ["La", 0.7673, 0.7434, 0.9261], ["La", 0.0829, 0.0535, 0.8102], ["O", 0.0735, 0.856, 0.7807], ["O", 0.0762, 0.7387, 0.5282], ["O", 0.7628, 0.152, 0.8956], ["La", 0.2416, 0.9889, 0.5114], ["O", 0.1517, 0.7212, 0.7025], ["O", 0.9791, 0.4911, 0.4891], ["La", 0.0369, 0.992, 0.9303], ["O", 0.4647, 0.1431, 0.8639], ["O", 0.3568, 0.3674, 0.4416], ["Ga", 0.2956, 0.3745, 0.7272], ["O", 0.339, 0.6052, 0.6559], ["La", 0.4272, 0.475, 0.6041], ["Ga", 0.2374, 0.741, 0.6521], ["O", 0.2672, 0.3105, 0.5928], ["O", 0.344, 0.3756, 0.8712], ["O", 0.3367, 0.8183, 0.5526], ["O", 0.4754, 0.2563, 0.954], ["O", 0.0049, 0.2372, 0.8474], ["O", 0.9521, 0.9481, 0.8647], ["O", 0.9744, 0.3055, 0.7492], ["La", 0.7188, 0.6343, 0.7295], ["O", 0.9596, 0.7902, 0.9593], ["O", 0.629, 0.1184, 0.9926], ["O", 0.766, 0.9493, 0.9604]]}, "structure_after_r2scan": {"lattice_angstrom": [[10.88, 0.0, 0.0], [0.0, 10.88, 0.0], [0.0, 0.0, 31.538]], "sites_fractional": [["Si", 0.9862, 0.9765, 0.4295], ["Si", 0.2676, 0.2575, 0.4267], ["Si", 0.0109, 0.5232, 0.4375], ["Si", 0.2271, 0.7223, 0.4258], ["Si", 0.5235, 0.0385, 0.438], ["Si", 0.733, 0.2396, 0.4279], ["Si", 0.4638, 0.4729, 0.4303], ["Si", 0.7646, 0.7717, 0.4284], ["Si", 0.1149, 0.3733, 0.392], ["Si", 0.3827, 0.1231, 0.3871], ["Si", 0.1251, 0.8725, 0.3859], ["Si", 0.371, 0.6178, 0.3857], ["Si", 0.6166, 0.3754, 0.3876], ["Si", 0.8785, 0.1267, 0.3893], ["Si", 0.6139, 0.8804, 0.3926], ["Si", 0.8723, 0.6224, 0.3896], ["Si", 0.9995, 0.2505, 0.3454], ["Si", 0.2522, 0.9996, 0.3449], ["Si", 0.997, 0.7463, 0.3443], ["Si", 0.2422, 0.4938, 0.3448], ["Si", 0.5008, 0.2492, 0.3431], ["Si", 0.7471, 0.9996, 0.3467], ["Si", 0.4985, 0.7505, 0.3463], ["Si", 0.7476, 0.4989, 0.3457], ["Si", 0.125, 0.125, 0.3018], ["Si", 0.375, 0.375, 0.3018], ["Si", 0.125, 0.625, 0.3018], ["Si", 0.375, 0.875, 0.3018], ["Si", 0.625, 0.125, 0.3018], ["Si", 0.875, 0.375, 0.3018], ["Si", 0.625, 0.625, 0.3018], ["Si", 0.875, 0.875, 0.3018], ["Si", 0.0, 0.0, 0.2587], ["Si", 0.25, 0.25, 0.2587], ["Si", 0.0, 0.5, 0.2587], ["Si", 0.25, 0.75, 0.2587], ["Si", 0.5, 0.0, 0.2587], ["Si", 0.75, 0.25, 0.2587], ["Si", 0.5, 0.5, 0.2587], ["Si", 0.75, 0.75, 0.2587], ["Si", 0.125, 0.375, 0.2156], ["Si", 0.375, 0.125, 0.2156], ["Si", 0.125, 0.875, 0.2156], ["Si", 0.375, 0.625, 0.2156], ["Si", 0.625, 0.375, 0.2156], ["Si", 0.875, 0.125, 0.2156], ["Si", 0.625, 0.875, 0.2156], ["Si", 0.875, 0.625, 0.2156], ["Si", 0.0, 0.25, 0.1725], ["Si", 0.25, 0.0, 0.1725], ["Si", 0.0, 0.75, 0.1725], ["Si", 0.25, 0.5, 0.1725], ["Si", 0.5, 0.25, 0.1725], ["Si", 0.75, 0.0, 0.1725], ["Si", 0.5, 0.75, 0.1725], ["Si", 0.75, 0.5, 0.1725], ["Si", 0.125, 0.125, 0.1294], ["Si", 0.375, 0.375, 0.1294], ["Si", 0.125, 0.625, 0.1294], ["Si", 0.375, 0.875, 0.1294], ["Si", 0.625, 0.125, 0.1294], ["Si", 0.875, 0.375, 0.1294], ["Si", 0.625, 0.625, 0.1294], ["Si", 0.875, 0.875, 0.1294], ["Si", 0.0023, 0.9983, 0.0858], ["Si", 0.2502, 0.2497, 0.0842], ["Si", 0.002, 0.4971, 0.0847], ["Si", 0.2483, 0.7532, 0.0876], ["Si", 0.4981, 0.0025, 0.0885], ["Si", 0.7482, 0.2519, 0.0859], ["Si", 0.4964, 0.5041, 0.0843], ["Si", 0.756, 0.7441, 0.0865], ["Si", 0.1271, 0.3755, 0.0381], ["Si", 0.3708, 0.1155, 0.0433], ["Si", 0.1328, 0.878, 0.0427], ["Si", 0.3716, 0.6387, 0.0421], ["Si", 0.6209, 0.3766, 0.0412], ["Si", 0.8778, 0.1256, 0.0434], ["Si", 0.6288, 0.8759, 0.0491], ["Si", 0.8775, 0.6212, 0.0401], ["Si", 0.9755, 0.2662, 0.9978], ["Si", 0.2691, 0.9755, 0.9923], ["Si", 0.0234, 0.7359, 0.0005], ["Si", 0.2333, 0.5307, 0.9975], ["Si", 0.5127, 0.2251, 0.002], ["Si", 0.7289, 0.0152, 0.0057], ["Si", 0.4927, 0.7831, 0.0028], ["Si", 0.7671, 0.476, 0.9976], ["O", 0.0933, 0.7284, 0.6105], ["O", 0.5718, 0.8237, 0.6175], ["O", 0.1723, 0.0179, 0.5733], ["O", 0.4668, 0.6336, 0.877], ["O", 0.8363, 0.6684, 0.5586], ["La", 0.5841, 0.0596, 0.9162], ["La", 0.9619, 0.8549, 0.7024], ["La", 0.8919, 0.85, 0.5199], ["O", 0.2363, 0.5332, 0.5406], ["O", 0.8027, 0.2312, 0.6355], ["O", 0.23, 0.1026, 0.9678], ["O", 0.6645, 0.1205, 0.7145], ["Ga", 0.7611, 0.0455, 0.7537], ["La", 0.0213, 0.5195, 0.7177], ["O", 0.3776, 0.0085, 0.7119], ["O", 0.9254, 0.948, 0.5818], ["O", 0.1017, 0.5583, 0.7905], ["Ga", 0.8051, 0.035, 0.8564], ["O", 0.3754, 0.2518, 0.7001], ["O", 0.4339, 0.9167, 0.8803], ["O", 0.4389, 0.2808, 0.5359], ["O", 0.3847, 0.2815, 0.7841], ["La", 0.3388, 0.7607, 0.9155], ["O", 0.4085, 0.9001, 0.9833], ["O", 0.1193, 0.6269, 0.9765], ["O", 0.9102, 0.6775, 0.7486], ["O", 0.1655, 0.1648, 0.7505], ["O", 0.7993, 0.1245, 0.8049], ["O", 0.0079, 0.2084, 0.9512], ["O", 0.3157, 0.0187, 0.7962], ["La", 0.2871, 0.5552, 0.8221], ["La", 0.9727, 0.7034, 0.8166], ["Ga", 0.4574, 0.2997, 0.8369], ["O", 0.8359, 0.4183, 0.8266], ["Ga", 0.3338, 0.1311, 0.7489], ["O", 0.9098, 0.625, 0.8934], ["O", 0.5811, 0.558, 0.5719], ["Ga", 0.3464, 0.0377, 0.8529], ["La", 0.5585, 0.8047, 0.8207], ["O", 0.0788, 0.9773, 0.6532], ["La", 0.2243, 0.3147, 0.5277], ["O", 0.32, 0.8683, 0.639], ["Ga", 0.5195, 0.1348, 0.5372], ["O", 0.3104, 0.4907, 0.9557], ["La", 0.0117, 0.5625, 0.5592], ["O", 0.8452, 0.5361, 0.6803], ["Ga", 0.4354, 0.607, 0.6925], ["O", 0.7804, 0.3155, 0.4697], ["O", 0.0759, 0.4265, 0.9151], ["La", 0.2305, 0.2777, 0.9229], ["Ga", 0.699, 0.2764, 0.5922], ["O", 0.6955, 0.9073, 0.8726], ["La", 0.5745, 0.9297, 0.6852], ["O", 0.9992, 0.2507, 0.539], ["La", 0.6796, 0.3258, 0.6914], ["La", 0.9786, 0.1548, 0.6078], ["O", 0.8713, 0.8783, 0.4381], ["La", 0.5121, 0.4783, 0.9197], ["O", 0.5162, 0.534, 0.4723], ["O", 0.1993, 0.8817, 0.9539], ["O", 0.9291, 0.0504, 0.7343], ["O", 0.7339, 0.7323, 0.4768], ["Ga", 0.0644, 0.5921, 0.9138], ["O", 0.1258, 0.6209, 0.4417], ["O", 0.2274, 0.1792, 0.4686], ["O", 0.2826, 0.775, 0.4704], ["La", 0.8824, 0.3477, 0.8967], ["Ga", 0.8923, 0.2797, 0.8003], ["O", 0.1708, 0.6709, 0.8783], ["Ga", 0.0255, 0.1868, 0.7173], ["O", 0.0368, 0.9908, 0.4776], ["O", 0.5894, 0.3955, 0.8524], ["O", 0.6454, 0.4346, 0.7568], ["O", 0.6958, 0.6441, 0.8133], ["O", 0.3485, 0.5297, 0.7398], ["Ga", 0.0788, 0.8962, 0.6004], ["O", 0.64, 0.1315, 0.4449], ["O", 0.792, 0.393, 0.56], ["La", 0.69, 0.5408, 0.5109], ["O", 0.4434, 0.0398, 0.5797], ["Ga", 0.6825, 0.4745, 0.8114], ["O", 0.7564, 0.8037, 0.6807], ["O", 0.3594, 0.7434, 0.8045], ["O", 0.8686, 0.3687, 0.9839], ["O", 0.5654, 0.305, 0.6248], ["O", 0.6931, 0.1686, 0.5454], ["La", 0.2793, 0.8319, 0.746], ["Ga", 0.8433, 0.2746, 0.5209], ["La", 0.2764, 0.1092, 0.6403], ["O", 0.5465, 0.7204, 0.9593], ["O", 0.6864, 0.8968, 0.765], ["O", 0.199, 0.0804, 0.8774], ["O", 0.5752, 0.5344, 0.6729], ["Ga", 0.4291, 0.8709, 0.5922], ["O", 0.4712, 0.0303, 0.4873], ["Ga", 0.2457, 0.6922, 0.5221], ["O", 0.08, 0.2347, 0.6667], ["La", 0.7078, 0.6593, 0.6214], ["O", 0.7188, 0.5202, 0.9507], ["O", 0.4858, 0.7491, 0.7188], ["La", 0.7648, 0.7486, 0.9271], ["La", 0.0815, 0.0538, 0.8094], ["O", 0.0785, 0.8592, 0.779], ["O", 0.0798, 0.7463, 0.5256], ["O", 0.7636, 0.1561, 0.8951], ["La", 0.2465, 0.9765, 0.5068], ["O", 0.1437, 0.718, 0.6991], ["O", 0.9636, 0.4993, 0.4859], ["La", 0.0405, 0.998, 0.9291], ["O", 0.4732, 0.1492, 0.8603], ["O", 0.3572, 0.3706, 0.4443], ["Ga", 0.3647, 0.3729, 0.735], ["O", 0.3265, 0.5918, 0.6482], ["La", 0.4253, 0.4413, 0.5987], ["Ga", 0.2249, 0.7277, 0.6471], ["O", 0.2472, 0.2852, 0.5975], ["O", 0.3451, 0.3824, 0.8707], ["O", 0.3416, 0.8059, 0.5488], ["O", 0.4711, 0.2613, 0.9533], ["O", 0.9939, 0.2332, 0.8445], ["O", 0.9497, 0.9482, 0.8635], ["O", 0.9341, 0.3118, 0.7451], ["La", 0.7067, 0.6467, 0.7313], ["O", 0.9576, 0.7975, 0.9595], ["O", 0.6239, 0.1212, 0.9918], ["O", 0.757, 0.952, 0.9599]]}, "definitions": "The barrier for holes is the channel's valence edge less the insulator's, and that for electrons is the insulator's conduction edge less the channel's. By our own rule, the glass's valence edge passes over one filled level for every 20 anions, which in oxides usually puts it 0.2 to 0.7 eV under the highest, and with nitrogen can put it further. Its conduction edge passes over up to as many empty levels that are spread over fewer than ten atoms.", "run_times": ["r²SCAN and HSE06 on the channel's crystal in our DFT code (8 atoms): 26 s on 16 vCPUs (Intel Xeon).", "melt, quench and vibrations of the glass with PET-MAD, 6 runs (100 atoms): 925 to 2,149 s each on 4 vCPUs (AMD EPYC, Intel Xeon).", "r²SCAN relaxation of the glass in our DFT code, 6 runs (100 atoms): 144 to 600 s each on 16 vCPUs (AMD EPYC).", "levels of the glass in our DFT code, once with HSE06 and twice with dielectric-dependent PBE0, 6 runs (100 atoms): 343 to 1,923 s each on 16 vCPUs (AMD EPYC, Intel Xeon).", "melt and quench of the insulator on the channel with PET-MAD, 10 runs (214 atoms): 985 to 3,556 s each on 16 vCPUs (AMD EPYC).", "r²SCAN relaxation of the stack in our DFT code, 10 runs (214 atoms): 149 to 768 s each on 16 vCPUs (AMD EPYC, Intel Xeon)."]}